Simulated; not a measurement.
{"formula": "BaP2S6", "space_group": "C2/c", "property": "refractive index and optical absorption", "method": {"name": "r²SCAN+rVV10 by independent particles, moved to HSE06's gap, without excitons, local fields, phonons or spin–orbit coupling", "program": "dft", "known_error": "In our tests on 54 crystals with direct gaps over 1.2 eV, it missed the refractive index measured below the gap by 3% on average, while Abbe numbers were about a quarter too high, and absorption near the edge was often only half the measured."}, "notes": ["The onsets share the error of HSE06's gap. In our tests on 150 semiconductors to which it gave 1 to 4 eV, HSE06 missed the measured gap by 0.3 eV on average, and was up to about 1 eV too narrow in ionic ones.", "Coordinates of k are in the reciprocal axes of the conventional cell.", "The remaining notes are on the crystal's structure and ground state.", "The gap in r²SCAN+rVV10 is typically 20 to 30% too narrow, by our tests."], "values": {"refractive_index_at_long_wavelengths": 2.28, "electronic_permittivity": 5.21, "refractive_index_at_589_nm": 2.4, "refractive_index_at_589_nm_by_polarisation": {"nearly perpendicular to the bc plane": 2.38, "at 6° from c": 2.4, "along b": 2.41}, "birefringence_at_long_wavelengths": 0.027, "birefringence_at_589_nm": 0.029, "abbe_number": 14, "onset_of_direct_absorption_at_1_per_μm_eV": 3.36, "onset_above_band_gap_eV": 0.28, "onset_of_direct_absorption_at_10_per_μm_eV": 3.88, "direct_absorption_at_589_nm_per_μm": 0, "efficiency_of_an_ideal_solar_cell_0.5_μm_thick_by_direct_absorption_percent": 1.8}, "structure": {"cell": {"a": 12.05, "b": 13.77, "c": 5.678, "beta": 99.83}, "sites": [["Ba", "4e", 0, 0.1369, 0.25], ["P", "8f", 0.2044, 0.4257, 0.1773], ["S", "8f", 0.1262, 0.0804, 0.7825], ["S", "8f", 0.1239, 0.3123, 0.0284], ["S", "8f", 0.1455, 0.4405, 0.506]], "relaxed_in": "r²SCAN+rVV10", "starting_structure": "a calculated one from the Alexandria database"}, "ground_state": {"method": "r²SCAN+rVV10", "program": "dft", "energy_above_hull_meV_per_atom": 82, "magnetic_order": "none"}, "notes_on_the_results": {"notes": ["Every transition is moved up by 0.72 eV, which makes the least direct gap 3.32 eV, as in HSE06. The band gap in HSE06 is 3.08 eV, and without phonons nothing is absorbed between the two.", "The transition across r²SCAN+rVV10's least direct gap, at a point near k = (0.67, 0, 0.4), is forbidden or nearly so: its Kane energy 2|p|²/m is under 0.01 eV. The first transition at that point whose mean Kane energy is 1 eV or more lies 1.06 eV higher.", "Some polarisation reaches 1 per μm at 3.34 eV, and at 3.47 eV all of them do, a spread of 0.13 eV. The first polarisation lies nearly perpendicular to the bc plane and the last along b, 90° apart.", "Up to 10 eV, the mean ε₂, smoothed by 0.1 eV, has peaks of 7.4 at 5.2 eV and 7.2 at 7.3 eV.", "Sunlight (AM1.5G) offers 1.4 mA/cm² above the band gap of 3.08 eV, of which a film 500 nm thick on a mirror, with no reflection at its front, absorbs 0.7 by direct transitions. With only the radiative loss of a perfect absorber with that gap, a film's efficiency would be 1.8%."]}, "run_times": {"this_property": ["HSE06 single point with band energies (18 atoms, 24 k-points, bands at 4 k-points): 20 s on 16 vCPUs (AMD EPYC).", "r²SCAN+rVV10 single point with independent-particle optics (18 atoms, 36 k-points, 150 bands, k·p interpolation between the k-points): 67 s on 4 vCPUs (AMD EPYC).", "r²SCAN+rVV10 single point with independent-particle optics (18 atoms, 36 k-points, 1 k-point for the optics, 47 empty bands): 32 s on 4 vCPUs (AMD EPYC).", "Together these used 12 vCPU-minutes."]}}